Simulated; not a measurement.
{"formula": "AgVO3·H2O", "space_group": "Pnma", "property": "relaxed structure and formation energy", "method": {"name": "r²SCAN+rVV10", "program": "dft", "known_error": "On layered crystals in our tests, it missed measured formation enthalpies by 0.08 eV per atom and volumes by 1.9% on average. Its competing phases and elements may have used any of our builds. Put on one zero, their energies agreed within 0.13 meV per atom in nine of ten, but about one magnetic run in fifty ended in another state."}, "notes": ["The hull is built from a list of measured and predicted phases of these elements, in the same method. Most of those were relaxed by a learned potential and then loosely by DFT, which in a few left the potential's cell as it was.", "In our tests the cohesive energies of 22 transition metals missed by 0.4 eV per atom on average, and a compound carries its elements' errors in proportion.", "The formation energy leaves out zero-point energy, which matters with so much hydrogen.", "A label such as O1 counts that element's sites, in the structure's order.", "The formation energy is relative to fcc Ag, bcc V, O₂ molecules and H₂ molecules.", "Our list of phases has no other structure of this formula, so none was compared.", "r²SCAN+rVV10 puts Cu's and Ag's filled d levels too high, so such a compound's gap is typically 0.8 to 1.5 eV too narrow, and can close."], "values": {"formation_energy_eV_per_atom": -1.52, "energy_above_hull_meV_per_atom": 57, "cohesive_energy_eV_per_atom": 4.54, "band_gap_eV": 2.09, "gap_is_direct": false, "least_direct_gap_eV": 2.14, "density_g_per_cm3": 4.01, "volume_Å3_per_atom": 11.65, "magnetic_order": "none", "dimensions_of_bonding": 2, "is_polar": false, "nearest_neighbours_Å": {"O–H": 0.98, "V–O": 1.63, "Ag–O": 2.19}, "neighbours": {"Ag": "4 O (1 at 2.19, 1 at 2.30 and 2 at 2.38 Å) and 1 V at 3.07 Å [AgO₄, with angles of 79, 101, 116 and 154°]", "V": "5 O (2 at 1.63 to 1.68 and 3 at 1.92 to 1.96 Å, the nearest two 110° apart), 2 V at 3.07 Å and 1 Ag at 3.07 Å", "O1": "3 V (2 at 1.92 and 1 at 1.96 Å)", "O2": "1 V at 1.68 Å and 3 Ag (1 at 2.30 and 2 at 2.38 Å)", "O3": "2 H at 0.98 Å (101° apart) and 1 Ag at 2.19 Å", "O4": "1 V at 1.63 Å", "H": "1 O at 0.98 Å, facing 1 O at 1.72 Å (O–H···O 167°)"}, "shortest_distances_of_other_pairs_Å": {"Ag–Ag": 3.61}, "lowest_mixture_of_other_formulas": [{"formula": "AgVO3", "space_group": "Cm", "share_of_atoms": 0.625, "formation_energy_eV_per_atom": -1.884, "structure_is_from": "the Materials Project"}, {"formula": "H2O", "space_group": "R-3", "share_of_atoms": 0.375, "formation_energy_eV_per_atom": -1.067, "structure_is_from": "the Materials Project"}], "energy_above_that_mixture_meV_per_atom": 57}, "measured": ["Measured: volume 12.87 Å³/atom (diffraction)."], "structure": {"cell": {"a": 6.565, "b": 3.69, "c": 15.382}, "sites": [["Ag", "4c", 0.0862, 0.25, 0.0941], ["V", "4c", 0.3804, 0.25, 0.9387], ["O", "4c", 0.0842, 0.25, 0.4685], ["O", "4c", 0.1243, 0.25, 0.9453], ["O", "4c", 0.1994, 0.25, 0.2281], ["O", "4c", 0.4513, 0.25, 0.8372], ["H", "8d", 0.1427, 0.0449, 0.2607]], "relaxed_in": "r²SCAN+rVV10", "before_relaxation": {"source": "a calculated one from the Materials Project", "space_group": "Pnma", "cell": {"a": 7.245, "b": 3.702, "c": 15.86}, "sites": [["Ag", "4c", 0.0613, 0.25, 0.0949], ["V", "4c", 0.3745, 0.25, 0.9435], ["O", "4c", 0.0865, 0.25, 0.4744], ["O", "4c", 0.1378, 0.25, 0.9549], ["O", "4c", 0.1687, 0.25, 0.2253], ["O", "4c", 0.4224, 0.25, 0.841], ["H", "8d", 0.1319, 0.042, 0.2612]]}}, "notes_on_the_results": {"notes": ["DFT reaches this structure both by itself and after a learned potential has taken the relaxation's first steps. No distortion of lower symmetry was looked for, except any that an order of spins or orbitals brings, so the crystal may be unstable against one.", "Through its 4 O, Ag shares edges with 2 Ag, and corners with 2 Ag (Ag–O–Ag 101°) and 3 V. Through its 5 O, V shares edges with 2 V, and corners with 3 Ag and 2 V (V–O–V 149°).", "The strongest bonds, judged by their lengths, form layers, and the shortest contact between those is O–H at 1.72 Å. Between atoms other than H it is O–O at 2.68 Å.", "The relaxed crystal is itself among the listed phases, one from the Materials Project, and the Materials Project or the COD lists a sample in its space group.", "No moments survive from a start with parallel spins.", "The band gap is indirect, from Γ to a point near k = (0.46, 0.4, 0). The least direct gap lies at a point near k = (0.4, 0.38, 0). Here k is in the reciprocal axes of the conventional cell."]}, "run_times": {"relaxation_and_ground_state": ["The learned potential PET-OMat, first guess at the structure, which DFT may not use (32 atoms): 12 s on 4 vCPUs (AMD EPYC).", "r²SCAN+rVV10 single point, 2 runs (32 atoms, 24 k-points, spin-polarised): 11 to 14 s each on 16 vCPUs (AMD EPYC).", "r²SCAN+rVV10 relaxation, 5 runs (32 atoms): from 10 s (24 k-points, 2 steps) to 22 s (24 k-points, 11 steps) on 16 vCPUs (AMD EPYC), summing to 71 s.", "r²SCAN+rVV10 single point with band energies, 3 runs (32 atoms, 24 k-points): from 9 s (bands at 25 k-points) to 12 s (bands at 46 k-points) on 16 vCPUs (AMD EPYC), summing to 33 s.", "Together these used 35 vCPU-minutes."]}}